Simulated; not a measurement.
{"material": "ZnO with Cd on 50% of the cation sites, stress-free", "wanted": "its permittivity, stiffness and piezoelectric constants", "series": ["ZnO with 24 X on cation sites, in a cell of 48 formula units, stress-free: the element X changes", "ZnO with n Cd on cation sites, in a cell of 48 formula units, stress-free: the number n changes"], "method": "Plane-wave PAW DFT in our DFT code, at 0 K, in a neutral periodic cell of 48 formula units, Zn24Cd24O48, with a smooth cutoff centred at 570 eV (510 in HSE06). Structures were searched with the learned potential PET-MAD, and relaxed on the forces of r²SCAN+rVV10. The cations are in one fixed quasi-random arrangement. The cell's a and c are relaxed, and it keeps its hexagonal shape. Values in r²SCAN, PBEsol, LDA and HSE06 are each relaxed again in that functional, on its own lattice. Gaps are between the last filled and the first empty level on four k-points that include Γ, after a search for lower electronic states. Optical permittivities and Born charges are by perturbation theory, on k-points that our DFT code refines. The ions' harmonic response, the stiffness and the Berry phases are by finite differences on a shifted 2×2×2 k-mesh, and in HSE06 on those four points.", "definitions": "Permittivities are relative and at fixed strain, stiffnesses are at fixed field, and piezoelectric constants are the proper ones. All are those of one domain, with no part from moving walls, hopping defects or a change of phase. Axis 3 is c, from a cation to the anion that it bonds along c, and the tensors are averaged about it. d33f = e33/C33 and e31f = e31 − e33·C13/C33 are a clamped film's, kt² = e33²/(e33² + ε₀·ε33·C33), and the sound speed is the longitudinal one at open circuit. The effective polar frequency is that at which one vibration with all the Born charges' strength would give the ions' part of the permittivity. The shifts are means along axis 3, for a field or a strain along it, and linearity is tested only there. Coordinations are Hoppe's effective ones.", "known_errors": ["Mean errors of r²SCAN+rVV10 against measurements at room temperature, with marks that were set beforehand: undoped wurtzites' stiffness, 5% on 15 values (mark 10%); undoped wurtzites' piezoelectric constants, 17% on 6 values (mark 20%); undoped wurtzites' static permittivity, 8% on 5 values (mark 15%); d33 in wurtzite alloys other than AlScN, 57% on 4 values (mark 30%), which misses; their gain in d33, 37% on 6 changes with doping (mark 50%); wurtzites' optical permittivity, 12% on 11 values (mark 10%) and 37% on 5 changes with doping (mark 50%), which misses.", "For ZnO and its alloys alone, the sizes were off by these amounts: static permittivity +12 to +18% (2 values); constants e +9 to +43% (3 values); constants d +71 to +122% (2 values); stiffness −19 to +14% (5 values); optical permittivity +13 to +20% (7 values).", "Most alloys' measured values are films' or resonators', and laboratories differ by up to about half, so that error may not all be the method's. Strained films, GaN's piezoelectric constants and hosts other than AlN, GaN and ZnO weren't checked against measurements.", "Against denser k-meshes, in three alloys, the semilocal permittivities, stiffnesses and e33 moved by 0.2% at most, and the shears' e by under 2%.", "In 8 polar cells VASP, along our DFT code's patterns of shifts, differed on average by 12.6% in the ions' part of ε33, 1.2% in e33 and 0.3% in C33.", "In 12 nitride alloys, the standard deviation between two or three quasi-random arrangements was 0 to 8% in e33, 1 to 12% in d33f and 0 to 5% in ε33."], "doubts": ["Some of these results are doubtful; see the notes after them."], "phases": {"wurtzite": {"static_permittivity_33": {"r²SCAN+rVV10": 11.67, "r²SCAN": 11.67, "HSE06": 10.21}, "static_permittivity_11": {"r²SCAN+rVV10": 10.85, "r²SCAN": 10.78, "HSE06": 9.11}, "optical_permittivity_33": {"r²SCAN+rVV10": 5.79, "r²SCAN": 5.64, "HSE06": 4.27}, "optical_permittivity_11": {"r²SCAN+rVV10": 5.98, "r²SCAN": 5.77, "HSE06": 4.22}, "e33_C_per_m2": {"r²SCAN+rVV10": 1.63, "r²SCAN": 1.53, "HSE06": 1.34}, "e31_C_per_m2": {"r²SCAN+rVV10": -0.65, "r²SCAN": -0.62, "HSE06": -0.56}, "e15_C_per_m2": {"r²SCAN+rVV10": -0.55, "r²SCAN": -0.51, "HSE06": -0.44}, "d33_pm_per_V": {"r²SCAN+rVV10": 31.7, "r²SCAN": 26.9, "HSE06": 19.1}, "d31_pm_per_V": {"r²SCAN+rVV10": -14.2, "r²SCAN": -12.1, "HSE06": -8.6}, "d15_pm_per_V": {"r²SCAN+rVV10": -22.5, "r²SCAN": -19.8, "HSE06": -14.5}, "d33f_pm_per_V": {"r²SCAN+rVV10": 11.16, "r²SCAN": 10.3, "HSE06": 8.57}, "e31f_C_per_m2": {"r²SCAN+rVV10": -1.83, "r²SCAN": -1.67, "HSE06": -1.37}, "thickness_coupling_kt2_percent": {"r²SCAN+rVV10": 15.0, "r²SCAN": 13.3, "HSE06": 11.3}, "C33_GPa": {"r²SCAN+rVV10": 146, "r²SCAN": 149, "HSE06": 156}, "C11_GPa": {"r²SCAN+rVV10": 164, "r²SCAN": 164, "HSE06": 169}, "C12_GPa": {"r²SCAN+rVV10": 118, "r²SCAN": 113, "HSE06": 107}, "C13_GPa": {"r²SCAN+rVV10": 106, "r²SCAN": 102, "HSE06": 95}, "C44_GPa": {"r²SCAN+rVV10": 24, "r²SCAN": 26, "HSE06": 31}, "sound_speed_along_c_km_per_s": {"r²SCAN+rVV10": 5.2, "r²SCAN": 5.22, "HSE06": 5.31}, "gap_eV": {"r²SCAN+rVV10": 0.45, "r²SCAN": 0.5, "PBEsol": 0.04, "LDA": 0.05, "HSE06": 1.6}, "lattice_constants_A": {"r²SCAN+rVV10": [3.419, 5.404], "r²SCAN": [3.43, 5.43], "PBEsol": [3.415, 5.439], "LDA": [3.371, 5.373], "HSE06": [3.436, 5.454]}, "no_value": {"PBEsol": "Its gap is under 0.3 eV, so no response was calculated.", "LDA": "Its gap is under 0.3 eV, so no response was calculated."}, "what_explains_them_in_r²SCAN+rVV10": {"c_over_a": 1.581, "mean_u": 0.386, "least_and_most_buckling_of_a_column_A": [0.48, 0.75], "volume_per_cation_site_A3": 27.35, "density_g_per_cm3": 6.368, "by_element": {"Zn": {"coordination": 4.0, "bond_A": 1.977, "bader_charge_e": 1.29, "born_charge_11_33_e": [2.2, 2.2], "shift_against_O_pm_per_MV_per_cm": 0.33, "shift_against_O_pm_per_percent_of_strain": 1.15}, "Cd": {"coordination": 4.0, "bond_A": 2.182, "bader_charge_e": 1.21, "born_charge_11_33_e": [2.28, 2.28], "shift_against_O_pm_per_MV_per_cm": 0.46, "shift_against_O_pm_per_percent_of_strain": 2.27}, "O": {"coordination": 3.7, "bond_A": 2.053, "bader_charge_e": -1.25, "born_charge_11_33_e": [-2.24, -2.24]}}, "largest_shear_stress_that_the_held_shape_leaves_GPa": 0.2, "effective_polar_frequency_11_33_per_cm": [372, 338], "ions'_part_of_the_permittivity_33": {"linear": 5.89, "between fields of ±1 MV/cm": 5.88}, "with_the_ions_clamped": {"e33_C_per_m2": -0.64, "C33_GPa": 252}, "ions'_part_of_e33_C_per_m2": {"linear": 2.27, "between strains of ±0.5%": 2.27}}}}, "changes": {"from": "ZnO, stress-free", "the wurtzite phase's static permittivity along c": {"r²SCAN+rVV10": 2.15, "r²SCAN": 2.02, "HSE06": 1.17, "methods_agree_on_the_sign": "yes"}, "the wurtzite phase's e33, in C/m²": {"r²SCAN+rVV10": 0.3, "r²SCAN": 0.27, "HSE06": 0.18, "methods_agree_on_the_sign": "yes"}, "the wurtzite phase's d33 with its plane clamped, in pm/V": {"r²SCAN+rVV10": 5.21, "r²SCAN": 4.59, "HSE06": 3.27, "methods_agree_on_the_sign": "yes"}, "the wurtzite phase's thickness coupling kt², in %": {"r²SCAN+rVV10": 6.4, "r²SCAN": 5.5, "HSE06": 4.2, "methods_agree_on_the_sign": "yes"}, "the wurtzite phase's C33, in GPa": {"r²SCAN+rVV10": -77, "r²SCAN": -72, "HSE06": -63, "methods_agree_on_the_sign": "yes"}}, "r²SCAN+rVV10_structure_of_the_wurtzite_phase": {"cell_A": [[10.257, 0.0, 0.0], [0.0, 11.843, 0.0], [0.0, 0.0, 10.809]], "fractional_positions": {"Zn": "0.9939 0.0118 0.0017; 0.1611 0.2416 0.9942; 0.9915 0.0089 0.5034; 0.1552 0.2506 0.5053; 0.9934 0.1735 0.7512; 0.1548 0.4103 0.7478; 0.9940 0.6648 0.2628; 0.9909 0.4947 0.5103; 0.9931 0.6563 0.7408; 0.3348 0.1780 0.2597; 0.5065 0.4136 0.2557; 0.5101 0.2505 0.4959; 0.5087 0.9233 0.2576; 0.5089 0.9205 0.7474; 0.8348 0.2505 0.9840; 0.6756 0.0042 0.5022; 0.8341 0.2498 0.5122; 0.6723 0.1654 0.7410; 0.8307 0.4137 0.7446; 0.6692 0.4942 0.9958; 0.8352 0.9137 0.2660; 0.6759 0.4972 0.5036; 0.8342 0.7450 0.4991; 0.6790 0.6601 0.7508", "Cd": "0.9965 0.1690 0.2506; 0.1580 0.4103 0.2489; 0.9902 0.4922 0.9900; 0.1547 0.7520 0.0045; 0.1621 0.9267 0.2422; 0.1532 0.7545 0.4946; 0.1613 0.9219 0.7576; 0.3424 0.0069 0.0128; 0.5067 0.2500 0.0019; 0.3371 0.0102 0.4890; 0.3319 0.1686 0.7381; 0.5057 0.4161 0.7415; 0.3269 0.4889 0.0041; 0.5081 0.7485 0.9860; 0.3370 0.6690 0.2531; 0.3321 0.4853 0.4914; 0.5146 0.7556 0.5117; 0.3305 0.6650 0.7425; 0.6797 0.0030 0.0036; 0.6712 0.1652 0.2545; 0.8264 0.4188 0.2565; 0.8381 0.7514 0.0076; 0.6635 0.6674 0.2484; 0.8348 0.9119 0.7362", "O": "0.9763 0.9971 0.1840; 0.1784 0.2380 0.1781; 0.9932 0.1701 0.4526; 0.1424 0.4087 0.4509; 0.9983 0.0201 0.6843; 0.1489 0.2527 0.6873; 0.9973 0.1686 0.9373; 0.1600 0.3968 0.9316; 0.9947 0.5140 0.1911; 0.1505 0.7454 0.2102; 0.9833 0.6510 0.4447; 0.1490 0.9330 0.4462; 0.9947 0.4934 0.6950; 0.1461 0.7465 0.6974; 0.9965 0.6615 0.9207; 0.1562 0.9321 0.9630; 0.3510 0.0141 0.2196; 0.4932 0.2549 0.2053; 0.3306 0.1944 0.4448; 0.5232 0.4108 0.4406; 0.3464 0.9881 0.6913; 0.5160 0.2419 0.6775; 0.3244 0.1760 0.9393; 0.5103 0.4231 0.9411; 0.3448 0.4902 0.2105; 0.4990 0.7712 0.1910; 0.3371 0.6679 0.4588; 0.5204 0.9270 0.4391; 0.3151 0.4858 0.6954; 0.5206 0.7533 0.7161; 0.3274 0.6638 0.9475; 0.5065 0.9240 0.9287; 0.6752 0.9872 0.2050; 0.8316 0.2544 0.1662; 0.6752 0.1669 0.4568; 0.8332 0.4092 0.4580; 0.6597 0.0066 0.6847; 0.8326 0.2518 0.6947; 0.6796 0.1711 0.9239; 0.8156 0.4065 0.9273; 0.6517 0.4954 0.1785; 0.8450 0.7566 0.2097; 0.6809 0.6555 0.4494; 0.8356 0.9134 0.4530; 0.6820 0.5050 0.6851; 0.8346 0.7352 0.6821; 0.6784 0.6497 0.9341; 0.8530 0.9208 0.9361"}}, "notes_on_the_results": {"doubts": ["In r²SCAN+rVV10 and r²SCAN the wurtzite phase's gap is under 0.6 eV, where a functional's error in the gap can weigh heavily on the responses."]}, "run_times": ["one phase's search with PET-MAD, and its r²SCAN+rVV10 relaxations in our DFT code, 2 runs (96 atoms): 92 to 141 s each on 8 vCPUs (AMD EPYC).", "r²SCAN+rVV10 relaxations and responses to fields and strains, for 1 phase, in our DFT code (96 atoms): 128 s on one H200.", "the phases relaxed again in r²SCAN, in our DFT code, with steps from PET-MAD (96 atoms): 80 s on 8 vCPUs (AMD EPYC).", "r²SCAN relaxations and responses to fields and strains, for 1 phase, in our DFT code (96 atoms): 87 s on one H200.", "the phases relaxed again in PBEsol, in our DFT code, with steps from PET-MAD (96 atoms): 39 s on 8 vCPUs (AMD EPYC).", "PBEsol relaxations and responses to fields and strains, for 1 phase, in our DFT code (96 atoms): 8 s on one H200.", "the phases relaxed again in LDA, in our DFT code, with steps from PET-MAD (96 atoms): 88 s on 8 vCPUs (AMD EPYC).", "LDA relaxations and responses to fields and strains, for 1 phase, in our DFT code (96 atoms): 8 s on one H200.", "HSE06 relaxations and responses to fields and strains, for 1 phase, in our DFT code (96 atoms): 247 s on one H200."]}